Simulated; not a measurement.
{"material": "amorphous Si₅₆Ge₂₅Zn₁₂Ti₇ oxide", "family": "silicate glasses and oxynitrides", "design": {"base": "Si", "second": "Ge", "second_percent": 25, "third": "Ti", "third_percent": 7, "fourth": "Zn", "fourth_percent": 12, "nitrogen": 0}, "nominal_atomic_percent": {"Ge": 8.68, "O": 65.28, "Si": 19.44, "Ti": 2.43, "Zn": 4.17}, "method": "One cell of this glass, which learned potentials quenched from the melt and DFT then relaxed. One cell's values scatter about the glass's. Springs kept the hot anions from pairing. So fast a quench leaves more disorder than a real glass has, and the composition may really crystallise or unmix. VASP then calculated the cells in r²SCAN+rVV10 at one k-point, without spin. A cell counts as relaxed if no force is over 0.15 eV/Å. A learned potential proposes how the ions follow a strain or a field, and directions in which it slides are pinned. That can leave one cell's modulus a fifth too high. The moduli are Voigt's averages, an upper bound. Neighbours are counted within 1.32 times the cation's usual distance to its three nearest anions, and their means are over the cations. The mean bond length averages each kind of bond's median. The formation energy is from the elements' crystals and molecules, whose runs had their own cutoff and k-meshes, with no correction. The electrons' responses are plain r²SCAN's. The spectrum is of independent electrons on a finer mesh, with the empty bands raised by HSE06's shift. Tauc's line is fitted where α is 30,000 to 100,000 per cm, and no gap is given where it ends well below the cells' lowest transitions. The index is at 633 nm, from ε∞ in a finite field, with that spectrum's dispersion.", "check_against_measurements": {"summary": "Against measurements on dense films and bulk glasses of oxides and oxynitrides, this method's mean error, and its root-mean-square error in a change, were: density 1% low and 5% (45 cases); Young's modulus 18% low and 21% (29 cases); index 1% high and 3% (34 cases); dielectric constant κ 3% low and 37% (76 cases); Tauc gap 13% low and 23% (31 cases, and 1 with no value). Over amorphous materials of all sorts, they were 1% high and 2% for 50 bond lengths, and 1% high and 13% for 53 coordination numbers. No formation energy or thermal conductivity was compared.", "properties": {"density": {"bar": "met", "least_change_taken_as_resolved": "12%"}, "Young's modulus": {"bar": "missed, with an error in a change of 21% (23% among films), against a bar of 11% and 64% for predicting no change", "least_change_taken_as_resolved": "26%"}, "refractive index": {"bar": "missed, with an error in a change of 4.1% among films, against a bar of 3.5% and 19% for predicting no change", "least_change_taken_as_resolved": "7%"}, "dielectric constant κ": {"bar": "missed, with an error in a change of 37% (45% among films), against a bar of 15% and 90% for predicting no change", "least_change_taken_as_resolved": "45%"}, "Tauc gap": {"bar": "missed, with an error in a change of 23%, against a bar of 9% and 39% for predicting no change", "least_change_taken_as_resolved": "26%"}, "mean bond length": {"bar": "missed, with an error in a change of 2.7% among films, against a bar of 2% and 22% for predicting no change", "least_change_taken_as_resolved": "4%"}, "mean coordination number": {"bar": "missed, with an error in a change of 13% (15% among films), against a bar of 10% and 69% for predicting no change", "least_change_taken_as_resolved": "17%"}}}, "atoms_in_the_cell": {"Ge": 9, "O": 67, "Si": 20, "Ti": 2, "Zn": 5}, "density_g_per_cm3": 2.983, "mean_coordination": 4.028, "mean_bond_length_angstrom": 1.709, "formation_energy_ev_per_atom": -2.499, "failures": ["It gave no elastic constants. They came out unstable, which this method's noise can cause."], "structure_from_the_learned_potential": {"cubic_cell_side_angstrom": 11.51, "positions_angstrom": {"Ge": [[5.327, 9.567, 4.568], [7.27, 6.578, 7.782], [3.894, 8.567, 1.986], [6.395, 0.87, 5.82], [1.398, 2.397, 4.58], [8.082, 8.28, 10.265], [7.686, 6.055, 0.922], [1.889, 9.721, 8.985], [3.75, 2.82, 6.675]], "O": [[8.238, 5.271, 8.525], [7.463, 4.35, 4.396], [11.307, 4.575, 9.668], [2.193, 9.167, 5.682], [6.616, 5.02, 0.043], [8.34, 2.786, 7.6], [5.203, 0.77, 1.885], [9.231, 0.764, 11.464], [3.454, 6.858, 6.27], [0.136, 1.197, 4.644], [9.691, 3.247, 5.093], [6.963, 7.795, 9.014], [0.2, 9.611, 1.0], [2.434, 2.284, 3.249], [10.116, 9.418, 8.067], [2.182, 2.294, 6.151], [7.544, 7.678, 0.304], [4.294, 4.712, 10.276], [4.819, 7.126, 2.212], [2.495, 9.771, 10.662], [6.505, 8.496, 3.787], [10.272, 5.812, 4.9], [2.239, 5.191, 8.563], [0.114, 6.82, 0.156], [5.699, 5.908, 7.326], [7.33, 0.378, 7.248], [1.145, 10.172, 3.388], [9.53, 0.877, 8.897], [3.028, 8.736, 8.121], [11.215, 6.14, 2.565], [6.719, 0.407, 11.277], [8.233, 9.985, 10.506], [6.114, 11.084, 4.683], [4.854, 1.546, 6.218], [7.206, 6.214, 2.597], [9.319, 5.502, 0.8], [0.592, 8.628, 9.675], [8.058, 7.157, 6.385], [4.155, 4.323, 5.884], [11.31, 6.976, 7.908], [8.276, 10.683, 1.663], [8.675, 2.524, 2.727], [4.122, 0.435, 11.006], [9.365, 7.865, 3.514], [0.632, 3.958, 4.389], [0.357, 7.882, 4.44], [11.253, 2.125, 10.594], [9.646, 7.586, 9.897], [11.339, 4.33, 6.831], [0.115, 4.246, 0.714], [9.499, 11.191, 4.0], [3.932, 9.493, 3.487], [11.389, 0.573, 1.886], [2.352, 11.177, 1.341], [4.496, 9.651, 0.76], [3.671, 2.965, 8.407], [2.027, 3.415, 10.5], [7.559, 1.815, 5.018], [9.903, 0.662, 6.513], [5.438, 6.28, 4.656], [1.29, 11.172, 8.374], [2.374, 8.007, 1.352], [6.443, 3.548, 9.341], [8.872, 3.116, 10.117], [11.374, 10.289, 5.635], [4.782, 9.108, 6.157], [5.363, 2.693, 0.068]], "Si": [[0.444, 3.574, 10.788], [5.996, 6.985, 3.319], [0.815, 10.847, 1.933], [3.064, 4.079, 9.427], [10.664, 7.01, 3.811], [8.068, 11.115, 0.148], [9.718, 1.748, 10.297], [8.309, 3.018, 4.195], [5.692, 4.006, 10.708], [4.709, 5.827, 6.048], [3.394, 10.693, 0.171], [8.702, 1.213, 7.494], [5.397, 1.106, 0.334], [0.891, 9.365, 4.762], [10.695, 8.172, 8.81], [10.57, 0.109, 5.091], [10.907, 5.658, 1.065], [10.855, 4.312, 5.287], [3.34, 8.448, 6.548], [7.982, 3.723, 8.891]], "Ti": [[1.061, 8.328, 0.138], [0.446, 5.317, 8.186]], "Zn": [[8.748, 9.577, 3.121], [10.989, 11.042, 7.895], [3.67, 1.219, 2.639], [9.576, 0.939, 2.322], [8.181, 5.871, 5.075]]}}, "structure_relaxed_by_dft": {"cubic_cell_side_angstrom": 11.469, "positions_angstrom": {"Ge": [[5.324, 9.511, 4.55], [7.234, 6.578, 7.749], [3.882, 8.542, 1.965], [6.371, 0.846, 5.81], [1.39, 2.375, 4.586], [8.068, 8.264, 10.228], [7.685, 6.036, 0.917], [1.885, 9.703, 8.947], [3.728, 2.781, 6.658]], "O": [[8.223, 5.275, 8.477], [7.399, 4.335, 4.442], [11.291, 4.582, 9.639], [2.198, 9.149, 5.678], [6.61, 5.042, 0.0], [8.323, 2.784, 7.561], [5.238, 0.752, 1.875], [9.198, 0.782, 11.455], [3.42, 6.82, 6.244], [0.117, 1.193, 4.64], [9.658, 3.217, 5.015], [6.919, 7.774, 9.004], [0.166, 9.628, 0.995], [2.484, 2.213, 3.307], [10.055, 9.38, 8.027], [2.136, 2.275, 6.181], [7.57, 7.676, 0.333], [4.285, 4.714, 10.213], [4.803, 7.092, 2.175], [2.458, 9.77, 10.635], [6.498, 8.449, 3.745], [10.234, 5.789, 4.903], [2.244, 5.118, 8.468], [0.108, 6.812, 0.146], [5.673, 5.876, 7.298], [7.282, 0.369, 7.259], [1.146, 10.15, 3.384], [9.49, 0.868, 8.88], [3.037, 8.704, 8.113], [11.188, 6.121, 2.569], [6.695, 0.417, 11.184], [8.246, 9.968, 10.455], [6.119, 11.026, 4.657], [4.803, 1.491, 6.167], [7.183, 6.15, 2.588], [9.307, 5.453, 0.801], [0.585, 8.609, 9.628], [8.012, 7.188, 6.352], [4.135, 4.28, 5.855], [11.302, 6.954, 7.842], [8.195, 10.639, 1.659], [8.564, 2.521, 2.688], [4.096, 0.472, 10.97], [9.313, 7.828, 3.511], [0.655, 3.954, 4.382], [0.356, 7.859, 4.442], [11.228, 2.116, 10.545], [9.616, 7.533, 9.846], [11.253, 4.252, 6.819], [0.151, 4.23, 0.725], [9.449, 11.135, 3.975], [3.924, 9.471, 3.472], [11.346, 0.625, 1.908], [2.352, 11.158, 1.363], [4.489, 9.632, 0.74], [3.692, 2.9, 8.395], [2.042, 3.392, 10.462], [7.543, 1.794, 5.026], [9.846, 0.651, 6.492], [5.402, 6.261, 4.636], [1.297, 11.155, 8.314], [2.332, 8.027, 1.364], [6.427, 3.54, 9.288], [8.853, 3.125, 10.079], [11.328, 10.252, 5.63], [4.792, 9.05, 6.146], [5.365, 2.712, 0.075]], "Si": [[0.462, 3.563, 10.75], [5.971, 6.934, 3.29], [0.805, 10.844, 1.943], [3.069, 4.042, 9.375], [10.623, 6.985, 3.812], [8.032, 11.086, 0.142], [9.685, 1.749, 10.271], [8.243, 3.007, 4.173], [5.682, 4.012, 10.654], [4.679, 5.791, 6.023], [3.377, 10.682, 0.173], [8.659, 1.204, 7.477], [5.39, 1.122, 0.324], [0.894, 9.341, 4.757], [10.661, 8.13, 8.758], [10.51, 0.099, 5.074], [10.892, 5.643, 1.065], [10.81, 4.283, 5.26], [3.339, 8.409, 6.537], [7.967, 3.728, 8.844]], "Ti": [[1.032, 8.339, 0.143], [0.447, 5.281, 8.126]], "Zn": [[8.652, 9.528, 3.115], [10.944, 10.999, 7.867], [3.706, 1.133, 2.679], [9.515, 0.953, 2.312], [8.142, 5.881, 5.056]]}}, "run_times": ["melt and quench on the learned potential PET-MAD-S 1.6 (with VASP's single points, to correct its pressure), 6 runs (98 to 103 atoms): 4,497 to 7,396 s each on 4 vCPUs (Intel Xeon).", "r²SCAN+rVV10 relaxation in VASP, 6 runs (98 to 103 atoms): 1,281 to 2,571 s each on 16 vCPUs (AMD EPYC, Intel Xeon).", "r²SCAN response to a field in VASP, 4 runs (98 to 101 atoms): 1,196 to 2,347 s each on 16 vCPUs (AMD EPYC, Intel Xeon).", "r²SCAN+rVV10 force constants in VASP, 4 runs (98 to 101 atoms): 1,050 to 1,692 s each on 16 vCPUs (AMD EPYC, Intel Xeon).", "r²SCAN+rVV10 elastic constants in VASP, 5 runs (98 to 101 atoms): 2,174 to 3,590 s each on 16 vCPUs (AMD EPYC, Intel Xeon).", "HSE06 levels in VASP, 4 runs (98 to 101 atoms): 253 to 291 s each on 16 vCPUs (AMD EPYC).", "r²SCAN optical spectrum in VASP, 4 runs (98 to 101 atoms): 477 to 648 s each on 16 vCPUs (AMD EPYC, Intel Xeon).", "r²SCAN response to a field in VASP (again, by damped steps, as the Born charges had missed their sum rule) (98 atoms): 3,141 s on 16 vCPUs (AMD EPYC).", "r²SCAN+rVV10 elastic constants in VASP, with no result: 3,563 s on 16 vCPUs (AMD EPYC)."]}